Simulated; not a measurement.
{"formula": "FrZnCmSe3", "space_group": "Cmcm", "property": "refractive index and optical absorption", "method": {"name": "r²SCAN+rVV10 by independent particles, moved to HSE06's gap, without excitons, local fields, phonons or spin–orbit coupling", "program": "dft", "known_error": "We have no test on magnets, and in our tests on 54 other crystals with direct gaps over 1.2 eV, it missed the refractive index measured below the gap by 3% on average."}, "notes": ["In a magnet one shift for all transitions is crude, and those within an ion's own shell, which colour many such crystals, are missing. If p, d or f levels of Cm form a band edge, spin–orbit coupling mixes them, which can brighten a weak or forbidden transition, though not one that parity forbids, and can shrink the spread between polarisations. r²SCAN+rVV10 misplaces the f levels of Cm, so the transitions from or to them are unreliable.", "Spin–orbit coupling, which is left out, narrows the band gap by an estimated 0.20 eV, and may move the onsets by as much.", "The onsets share the error of HSE06's gap. We have no test on such magnets, and in our tests on four magnetic dioxides of actinides HSE06 missed the measured gap by 0.3 eV on average.", "The remaining notes are on the crystal's structure and ground state.", "Nearly all the compounds of Cm and Fr from which the hull is built are copies of like elements' compounds, so a missing competing phase is likelier than usual.", "The gap in r²SCAN+rVV10 is typically 20 to 30% too narrow, by our tests.", "With spin–orbit coupling a gap in r²SCAN+rVV10 is usually too narrow, so it needn't be nearer the real one than the gap without.", "r²SCAN+rVV10 can choose the wrong magnetic order, or give one to a crystal that really has none."], "caution": "The crystal's structure or ground state is in some doubt; see the notes after the results.", "structure": {"cell": {"a": 4.196, "b": 16.098, "c": 11.111}, "sites": [["Fr", "4c", 0, 0.2604, 0.25], ["Zn", "4c", 0, 0.5412, 0.25], ["Cm", "4a", 0, 0, 0], ["Se", "4c", 0, 0.9482, 0.25], ["Se", "8f", 0, 0.3815, 0.5621]], "relaxed_in": "r²SCAN+rVV10", "starting_structure": "a guess, made by putting other elements into another crystal's structure, with its cell estimated from like compounds, by learned potentials and a fit to DFT's volumes"}, "values": {"refractive_index_at_long_wavelengths": 2.34, "electronic_permittivity": 5.47, "refractive_index_at_589_nm": 2.48, "refractive_index_at_589_nm_by_polarisation": {"along a": 2.53, "along b": 2.38, "along c": 2.54}, "birefringence_at_long_wavelengths": 0.125, "birefringence_at_589_nm": 0.163, "abbe_number": 11, "onset_of_direct_absorption_at_1_per_μm_eV": 3.13, "onset_above_band_gap_eV": 0.17, "onset_of_direct_absorption_at_10_per_μm_eV": 3.46, "direct_absorption_at_589_nm_per_μm": 0, "efficiency_of_an_ideal_solar_cell_0.5_μm_thick_by_direct_absorption_percent": 3.5}, "ground_state": {"method": "r²SCAN+rVV10", "program": "dft", "energy_above_hull_meV_per_atom": 0, "magnetic_order": "antiferromagnetic"}, "notes_on_the_results": {"notes": ["Every transition is moved up by 0.50 eV, which makes the least direct gap 2.95 eV, as in HSE06. That is also its band gap.", "The transition across r²SCAN+rVV10's least direct gap is weak: its Kane energy 2|p|²/m is 0.75 eV, as a mean over polarisations (2.2 along a, 0.00 along b and 0.00 along c). The first transition at that point whose mean Kane energy is 1 eV or more lies 0.11 eV higher.", "Some polarisation reaches 1 per μm at 3.09 eV, and at 3.18 eV all of them do, a spread of 0.09 eV. By axis, it is first reached at 3.18 eV along a, 3.14 eV along b and 3.09 eV along c.", "Up to 10 eV, the mean ε₂, smoothed by 0.1 eV, has peaks of 6.9 at 5.5 eV and 7.7 at 7.1 eV.", "Sunlight (AM1.5G) offers 2.1 mA/cm² above the band gap of 2.95 eV, of which a film 500 nm thick on a mirror, with no reflection at its front, absorbs 1.4. With only the radiative loss of a perfect absorber with that gap, a film's efficiency would be 3.5%.", "The remaining notes are on the crystal's structure and ground state.", "The ground state's band edges weren't searched for again with spin–orbit coupling, so its gap with that may be too wide."]}, "run_times": {"this_property": ["HSE06 single point with band energies (24 atoms, 6 k-points, bands at 3 k-points, spin-polarised): 11 min on 32 vCPUs (Intel Xeon).", "r²SCAN+rVV10 single point with independent-particle optics, 2 runs (24 atoms, 72 k-points, spin-polarised): 8.4 min (1 k-point for the optics, 94 empty bands) and 1.8 h (178 empty bands, k·p interpolation between the k-points) on 16 vCPUs (Intel Xeon).", "Together these used 37 vCPU-hours."]}}